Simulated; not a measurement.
{"formula": "Zr2PtGe", "space_group": "P2_1/m", "property": "relaxed structure and formation energy", "method": {"name": "r²SCAN", "program": "dft", "known_error": "On alloys and other crystals with few anions or none in our tests, it missed measured formation enthalpies by 0.05 eV per atom and volumes by 1.5% on average. Its competing phases and elements may have used any of our builds. Put on one zero, their energies agreed within 0.13 meV per atom in nine of ten, but about one magnetic run in fifty ended in another state."}, "notes": ["A learned potential took the relaxation's first steps, and DFT finished it. No distortion of lower symmetry was looked for, except any that an order of spins or orbitals brings, so the crystal may be unstable against one.", "The values with spin–orbit coupling rest on a further run, with no atom moved. All the others leave it out.", "The hull is built from a list of measured and predicted phases of these elements, in the same method. Most of those were relaxed by a learned potential and then loosely by DFT, which in a few left the potential's cell as it was.", "In our tests the cohesive energies of 22 transition metals missed by 0.4 eV per atom on average, and a compound carries its elements' errors in proportion.", "The states at the Fermi level are averaged over about 0.1 eV.", "A label such as Zr1 counts that element's sites, in the structure's order.", "The formation energy is relative to ω-Zr (lower in r²SCAN than its usual form), fcc Pt and diamond Ge.", "Our list of phases has no other structure of this formula, so none was compared."], "structure": {"cell": {"a": 5.473, "b": 3.906, "c": 7.735, "beta": 110.06}, "sites": [["Zr", "2e", 0.2018, 0.25, 0.4229], ["Zr", "2e", 0.724, 0.25, 0.9315], ["Pt", "2e", 0.1312, 0.25, 0.8], ["Ge", "2e", 0.6228, 0.25, 0.2975]], "relaxed_in": "r²SCAN", "before_relaxation": {"source": "a calculated one from the Alexandria database", "space_group": "P2_1/m", "cell": {"a": 5.508, "b": 3.947, "c": 7.718, "beta": 110.45}, "sites": [["Zr", "2e", 0.2035, 0.25, 0.4228], ["Zr", "2e", 0.7249, 0.25, 0.93], ["Pt", "2e", 0.1348, 0.25, 0.7998], ["Ge", "2e", 0.6224, 0.25, 0.2972]]}}, "values": {"formation_energy_eV_per_atom": -1.012, "energy_above_hull_meV_per_atom": 54, "cohesive_energy_eV_per_atom": 6.25, "band_gap_eV": 0.0, "states_at_fermi_level_per_eV_per_atom": 0.66, "unenhanced_sommerfeld_coefficient_mJ_per_K2_per_mol_of_atoms": 1.55, "density_g_per_cm3": 9.63, "volume_Å3_per_atom": 19.41, "magnetic_order": "none", "formation_energy_with_spin_orbit_eV_per_atom": -1.015, "band_gap_with_spin_orbit_eV": 0.0, "states_at_fermi_level_with_spin_orbit_per_eV_per_atom": 0.66, "dimensions_of_bonding": 3, "is_polar": false, "nearest_neighbours_Å": {"Pt–Ge": 2.63, "Zr–Pt": 2.75, "Zr–Ge": 2.79}, "neighbours": {"Zr1": "4 Ge (1 at 2.79, 2 at 2.83 and 1 at 2.98 Å), 3 Pt (2 at 2.82 and 1 at 3.07 Å) and 6 Zr (2 at 3.45, 2 at 3.50 and 2 at 3.64 Å)", "Zr2": "4 Pt (1 at 2.75, 2 at 2.76 and 1 at 3.05 Å), 3 Ge (2 at 2.87 and 1 at 3.07 Å) and 6 Zr (2 at 3.45, 2 at 3.50 and 2 at 3.57 Å)", "Pt": "2 Ge at 2.63 Å and 7 Zr at 2.75 to 3.07 Å", "Ge": "2 Pt at 2.63 Å and 7 Zr at 2.79 to 3.07 Å"}, "shortest_distances_of_other_pairs_Å": {"Pt–Pt": 3.91, "Ge–Ge": 3.91}, "lowest_mixture_of_other_formulas": [{"formula": "Zr5Ge4", "space_group": "P4_12_12", "share_of_atoms": 0.45, "formation_energy_eV_per_atom": -0.921, "structure_is_from": "the Materials Project"}, {"formula": "ZrPt", "space_group": "Cmcm", "share_of_atoms": 0.4, "formation_energy_eV_per_atom": -1.207, "structure_is_from": "the Materials Project"}, {"formula": "ZrPtGe", "space_group": "F-43m", "share_of_atoms": 0.15, "formation_energy_eV_per_atom": -1.122, "structure_is_by_analogy": true}], "energy_above_that_mixture_meV_per_atom": 54}, "notes_on_the_results": {"notes": ["The ZrPtGe in the mixture lies 58 meV per atom below a measured form, which is in space group Pnma (COD 8103046).", "No lower state came from starting with parallel or opposed spins."]}, "run_times": {"relaxation_and_ground_state": ["The learned potential PET-MAD, first guess at the structure, which DFT may not use (8 atoms): 9 s on 4 vCPUs (AMD EPYC).", "r²SCAN single point, 4 runs (8 atoms): from 10 s (240 k-points, light settings) to 12 s (60 k-points, spin-polarised) on 4 vCPUs (AMD EPYC), summing to 42 s.", "r²SCAN single point, 9 runs: from 8 s (8 atoms, 240 k-points, spin-polarised, light settings) to 23 s (8 atoms, 616 k-points) on 16 vCPUs, summing to 2.0 min.", "r²SCAN relaxation (8 atoms, 240 k-points, 7 steps): 13 s on 16 vCPUs (AMD EPYC).", "r²SCAN single point with band energies (8 atoms, 270 k-points, bands at 388 k-points): 27 s on 16 vCPUs (Intel Xeon).", "r²SCAN single point with density of states (8 atoms, 120 k-points, 960-point k-mesh for the density of states): 8 s on 16 vCPUs (AMD EPYC).", "r²SCAN+SOC single point with density of states (8 atoms, 120 k-points, 960-point k-mesh for the density of states): 91 s on 16 vCPUs (Intel Xeon).", "Together these used 73 vCPU-minutes."]}}